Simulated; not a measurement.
{"formula": "PdAu2F8", "space_group": "C2/m", "property": "electric field gradients and quadrupole couplings", "method": {"name": "r²SCAN+rVV10", "program": "dft", "known_error": "These runs use the DFT code's usual PAW data, as the ground state did."}, "notes": ["The gradients are for atoms at rest. Vzz is the tensor's principal value of largest size. A coupling is the size of eQVzz/h, for the isotope's tabulated quadrupole moment Q (Stone, IAEA, INDC(NDS)-0833, 2021). A site's number counts its element's sites in the structure's order.", "Spin–orbit coupling is left out, which can move the gradients at and beside Au. In our tests it moved some heavy elements' by next to nothing, and Bi's in Bi₂Se₃ by over half.", "The gradients are those of the magnetic state, whose order, uneven filling of the orbitals or slight distortion can give a site a gradient or an asymmetry that the structure's symmetry forbids. Where it makes a site's atoms differ, the largest is given. An NQR line leaves out the hyperfine field of that order, which would split it.", "The remaining notes are on the crystal's structure and ground state.", "Without a U, the gap in r²SCAN+rVV10 of a compound with moments on an open d shell can be several times too narrow.", "With spin–orbit coupling a gap in r²SCAN+rVV10 is usually too narrow, so it needn't be nearer the real one than the gap without.", "r²SCAN+rVV10 can choose the wrong magnetic order, or give one to a crystal that really has none."], "caution": "Some of these results are doubtful; see the notes after them.", "values": {"sites": {"Pd": {"Vzz_1e21_V_per_m2": null}, "Au": {"Vzz_1e21_V_per_m2": 24.9, "asymmetry": 1.0, "isotope": "197Au", "quadrupole_coupling_size_MHz": 330, "highest_NQR_line_MHz": 190}, "F1": {"Vzz_1e21_V_per_m2": 27.7, "asymmetry": 0.06}, "F2": {"Vzz_1e21_V_per_m2": 18.1, "asymmetry": 0.72}, "F3": {"Vzz_1e21_V_per_m2": 18.8, "asymmetry": 0.54}}}, "structure": {"cell": {"a": 8.854, "b": 7.364, "c": 4.887, "beta": 102.06}, "sites": [["Pd", "2a", 0, 0, 0], ["Au", "4i", 0.3162, 0, 0.5328], ["F", "4i", 0.1862, 0, 0.8287], ["F", "4i", 0.4495, 0, 0.2399], ["F", "8j", 0.1115, 0.171, 0.2682]], "relaxed_in": "r²SCAN+rVV10", "starting_structure": "a calculated one from the Alexandria database"}, "ground_state": {"method": "r²SCAN+rVV10", "program": "dft", "energy_above_hull_meV_per_atom": null, "magnetic_order": "antiferromagnetic"}, "notes_on_the_results": {"notes": ["In 10²¹ V/m², Vzz comes out as +3.61 (asymmetry 0.54) at Pd. That isn't given as a value, since it's what is left of large parts that cancel, on which our codes have disagreed.", "By Löwdin's projections in the DFT code, Au's d orbitals hold 9.15 electrons, and dxy + dx²−y² − (dxz + dyz)/2 − dz² is +0.46, with z along the axis of Vzz. These counts move charge from anions to cations, so they compare only between sites with like neighbours, and to about 0.03 electron. A positive imbalance makes Vzz more positive, but uneven p orbitals, which aren't counted, often outweigh it.", "The gradient at Au is less sure than the known error says. Those of linear gold(I) were 11 to 38% too small, and those of square-planar gold(III) up to 1.9 mm/s off, most of all where the measured one is near zero.", "Where the asymmetry is near 1, Vzz's sign and axis say little.", "The remaining notes are on the crystal's structure and ground state.", "Against the structure on which the magnetic orders were first compared, the lowest one's relaxation shifts atoms by up to 0.11 Å.", "We don't give the energy above the hull, which is in doubt."]}, "run_times": {"this_property": ["r²SCAN+rVV10 single point with electric field gradients (11 atoms, 256 k-points, spin-polarised): 4.3 min on 4 vCPUs (Intel Xeon).", "r²SCAN+rVV10 single point (11 atoms, 256 k-points, spin-polarised): 43 s on 16 vCPUs (AMD EPYC).", "Together these used 29 vCPU-minutes."]}}